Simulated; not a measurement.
{"material": "amorphous Al₀.₆Nb₀.₄O₁.₉ on 4H-SiC", "family": "amorphous insulators on GaN and silicon carbide", "design": {"channel": "4H-SiC", "host": "Al", "guest": "Nb", "share": 0.4, "nitrogen": 0}, "what": "one periodic stack of amorphous Al₀.₆Nb₀.₄O₁.₉ and 4H-SiC(0001), with two interfaces", "formula": "Al22Nb14C120H24O80Si120", "method": "Quenched from the melt with the learned potential PET-MAD, and partly relaxed in r²SCAN with the channel's inner planes held. The barriers use this stack's line-up, HSE06 edges for the channel, and dielectric-dependent PBE0 edges for the vibrating glass. The channel is two mirrored halves, whose backs are capped with hydrogen and face each other across a gap.", "check_against_measurements": {"summary": "Barriers for holes were compared with 18 photoemission values from three groups, mostly of simple oxides on GaN. A change of insulator within one group's values was 0.63 eV off, against 1.03 eV for predicting no change, but among the metal oxides alone it was hardly better than predicting no change. Barriers for electrons failed the same check (1.6 eV off, no better than no change), and oxynitrides, the interface's own dipole and the other properties are unchecked.", "properties": {"barrier for holes": {"bar": "missed, with an error in a change of 0.63 eV, where 0.5 was allowed and predicting no change gives 1.03", "least_change_taken_as_resolved": "0.65 eV"}}, "failed": {"barrier for electrons": "an error in a change of 1.63 eV, against a bar of 0.50 and 1.60 for predicting no change"}}, "known_limit": "Against 12 measured cases on GaN and SiC, ten of this method's conduction edges were within about 0.8 eV, as often high as low. MgO's was about 3 eV too low, and that of an oxide of Al and Ti 1.5 eV too high. So a change in the barrier for electrons between insulators was no better than predicting none.", "caveats": ["By our own rule, a cell is partly crystallised if its cations' strongest Bragg peak is over half a perfect crystal's. Glassy ones have 0.15 to 0.4 of it, and some lie between.", "The hybrid's gaps of these glasses can miss those of real films by about 2 eV either way. Silica's is 9.9 eV against a measured 8.9 (Afanas'ev and Stesmans, 2000), and MgO's barriers on GaN are 2.3 eV for holes and 0.1 for electrons, against a measured 1.2 and 2.8 (Supardan and colleagues, 2019)."], "against_photoemission": "This very pair wasn't compared. In the check's Al₂O₃ on 4H-SiC, the insulator's conduction edge over the channel's valence edge is 0.82 eV below one group's measured value, and the barrier for holes is 0.71 eV above one group's measured value. This design may miss by another amount.", "quench_ps": 13.8, "partly_crystallised": false, "strongest_bragg_peak_of_the_cations": 0.287, "barriers_ev": {"electrons": 0.102, "holes": 3.046}, "r2scan_gap_at_one_k_point_ev": 1.91, "largest_force_left_ev_angstrom": 0.138, "structure_from_learned_potential": {"lattice_angstrom": [[9.228, 5.328, 0.0], [-9.228, 5.328, 0.0], [0.0, 0.0, 45.429]], "sites_fractional": [["Si", 0.9993, 0.5028, 0.6022], ["Si", 0.1685, 0.8337, 0.6016], ["Si", 0.9952, 0.9945, 0.6046], ["Si", 0.1677, 0.3358, 0.6032], ["Si", 0.3306, 0.6668, 0.6026], ["Si", 0.3343, 0.1693, 0.6013], ["Si", 0.4981, 0.502, 0.6032], ["Si", 0.6652, 0.8356, 0.6049], ["Si", 0.5007, 0.0023, 0.6046], ["Si", 0.6666, 0.3412, 0.6045], ["Si", 0.8351, 0.6681, 0.6016], ["Si", 0.8299, 0.1659, 0.6059], ["C", 0.1664, 0.6669, 0.5881], ["C", 0.3346, 0.002, 0.5895], ["C", 0.163, 0.1647, 0.5905], ["C", 0.3335, 0.5018, 0.5889], ["C", 0.4985, 0.834, 0.5899], ["C", 0.4994, 0.3368, 0.5889], ["C", 0.6663, 0.6687, 0.59], ["C", 0.8329, 0.001, 0.5904], ["C", 0.6666, 0.1714, 0.5908], ["C", 0.8336, 0.5016, 0.5886], ["C", 0.0013, 0.8344, 0.589], ["C", 0.9979, 0.3329, 0.5909], ["Si", 0.1667, 0.6666, 0.5472], ["Si", 0.3342, 0.0003, 0.5478], ["Si", 0.1652, 0.1659, 0.5482], ["Si", 0.3337, 0.5005, 0.5477], ["Si", 0.5, 0.8336, 0.5483], ["Si", 0.5003, 0.3341, 0.5477], ["Si", 0.6662, 0.6672, 0.5482], ["Si", 0.8331, 0.0002, 0.5486], ["Si", 0.6668, 0.1676, 0.5488], ["Si", 0.8332, 0.4998, 0.5476], ["Si", 0.0, 0.8336, 0.5476], ["Si", 0.999, 0.3326, 0.5485], ["C", 0.1667, 0.5, 0.5341], ["C", 0.3333, 0.8333, 0.5341], ["C", 0.1667, 1.0, 0.5341], ["C", 0.3333, 0.3333, 0.5341], ["C", 0.5, 0.6667, 0.5341], ["C", 0.5, 0.1667, 0.5341], ["C", 0.6667, 0.5, 0.5341], ["C", 0.8333, 0.8333, 0.5341], ["C", 0.6667, 1.0, 0.5341], ["C", 0.8333, 0.3333, 0.5341], ["C", 0.0, 0.6667, 0.5341], ["C", 0.0, 0.1667, 0.5341], ["Si", 0.1667, 0.5, 0.4924], ["Si", 0.3333, 0.8333, 0.4924], ["Si", 0.1667, 1.0, 0.4924], ["Si", 0.3333, 0.3333, 0.4924], ["Si", 0.5, 0.6667, 0.4924], ["Si", 0.5, 0.1667, 0.4924], ["Si", 0.6667, 0.5, 0.4924], ["Si", 0.8333, 0.8333, 0.4924], ["Si", 0.6667, 1.0, 0.4924], ["Si", 0.8333, 0.3333, 0.4924], ["Si", 0.0, 0.6667, 0.4924], ["Si", 0.0, 0.1667, 0.4924], ["C", 0.1667, 0.6667, 0.4785], ["C", 0.3333, 0.0, 0.4785], ["C", 0.1667, 0.1667, 0.4785], ["C", 0.3333, 0.5, 0.4785], ["C", 0.5, 0.8333, 0.4785], ["C", 0.5, 0.3333, 0.4785], ["C", 0.6667, 0.6667, 0.4785], ["C", 0.8333, 0.0, 0.4785], ["C", 0.6667, 0.1667, 0.4785], ["C", 0.8333, 0.5, 0.4785], ["C", 0.0, 0.8333, 0.4785], ["C", 0.0, 0.3333, 0.4785], ["Si", 0.1667, 0.6667, 0.4369], ["Si", 0.3333, 0.0, 0.4369], ["Si", 0.1667, 0.1667, 0.4369], ["Si", 0.3333, 0.5, 0.4369], ["Si", 0.5, 0.8333, 0.4369], ["Si", 0.5, 0.3333, 0.4369], ["Si", 0.6667, 0.6667, 0.4369], ["Si", 0.8333, 0.0, 0.4369], ["Si", 0.6667, 0.1667, 0.4369], ["Si", 0.8333, 0.5, 0.4369], ["Si", 0.0, 0.8333, 0.4369], ["Si", 0.0, 0.3333, 0.4369], ["C", 1.0, 0.5, 0.4232], ["C", 0.1667, 0.8333, 0.4232], ["C", 0.0, 0.0, 0.4232], ["C", 0.1667, 0.3333, 0.4232], ["C", 0.3333, 0.6667, 0.4232], ["C", 0.3333, 0.1667, 0.4232], ["C", 0.5, 0.5, 0.4232], ["C", 0.6667, 0.8333, 0.4232], ["C", 0.5, 1.0, 0.4232], ["C", 0.6667, 0.3333, 0.4232], ["C", 0.8333, 0.6667, 0.4232], ["C", 0.8333, 0.1667, 0.4232], ["Si", 1.0, 0.5, 0.3815], ["Si", 0.1667, 0.8333, 0.3815], ["Si", 0.0, 0.0, 0.3815], ["Si", 0.1667, 0.3333, 0.3815], ["Si", 0.3333, 0.6667, 0.3815], ["Si", 0.3333, 0.1667, 0.3815], ["Si", 0.5, 0.5, 0.3815], ["Si", 0.6667, 0.8333, 0.3815], ["Si", 0.5, 1.0, 0.3815], ["Si", 0.6667, 0.3333, 0.3815], ["Si", 0.8333, 0.6667, 0.3815], ["Si", 0.8333, 0.1667, 0.3815], ["C", 0.1667, 0.6667, 0.3677], ["C", 0.3333, 0.0, 0.3677], ["C", 0.1667, 0.1667, 0.3677], ["C", 0.3333, 0.5, 0.3677], ["C", 0.5, 0.8333, 0.3677], ["C", 0.5, 0.3333, 0.3677], ["C", 0.6667, 0.6667, 0.3677], ["C", 0.8333, 0.0, 0.3677], ["C", 0.6667, 0.1667, 0.3677], ["C", 0.8333, 0.5, 0.3677], ["C", 0.0, 0.8333, 0.3677], ["C", 0.0, 0.3333, 0.3677], ["H", 0.1667, 0.6667, 0.3441], ["H", 0.3333, 0.0, 0.3441], ["H", 0.1667, 0.1667, 0.3441], ["H", 0.3333, 0.5, 0.3441], ["H", 0.5, 0.8333, 0.3441], ["H", 0.5, 0.3333, 0.3441], ["H", 0.6667, 0.6667, 0.3441], ["H", 0.8333, 0.0, 0.3441], ["H", 0.6667, 0.1667, 0.3441], ["H", 0.8333, 0.5, 0.3441], ["H", 0.0, 0.8333, 0.3441], ["H", 0.0, 0.3333, 0.3441], ["Si", 0.0021, 0.505, 0.9999], ["Si", 0.169, 0.8394, 0.9992], ["Si", 0.0004, 0.0031, 0.9999], ["Si", 0.1707, 0.3428, 0.9997], ["Si", 0.3369, 0.6752, 0.0004], ["Si", 0.3396, 0.1758, 1.0], ["Si", 0.5015, 0.5089, 0.9989], ["Si", 0.6713, 0.8432, 0.9993], ["Si", 0.5034, 0.0073, 0.999], ["Si", 0.6693, 0.3408, 0.9997], ["Si", 0.8344, 0.6713, 0.0], ["Si", 0.841, 0.1709, 0.0007], ["C", 0.1681, 0.6729, 0.0135], ["C", 0.3362, 0.006, 0.0132], ["C", 0.1699, 0.1731, 0.0125], ["C", 0.3357, 0.5058, 0.0141], ["C", 0.5036, 0.8415, 0.0136], ["C", 0.5041, 0.3422, 0.0138], ["C", 0.6684, 0.6731, 0.0131], ["C", 0.8363, 0.0049, 0.0151], ["C", 0.6716, 0.1731, 0.0127], ["C", 0.8352, 0.505, 0.0136], ["C", 0.0022, 0.8367, 0.0135], ["C", 0.0038, 0.3388, 0.0143], ["Si", 0.1667, 0.6678, 0.0551], ["Si", 0.3337, 0.0007, 0.0551], ["Si", 0.1672, 0.168, 0.0548], ["Si", 0.3337, 0.5006, 0.0554], ["Si", 0.5008, 0.835, 0.0551], ["Si", 0.5008, 0.3352, 0.0552], ["Si", 0.6667, 0.6677, 0.055], ["Si", 0.8336, 0.0006, 0.0557], ["Si", 0.6674, 0.1676, 0.0549], ["Si", 0.8334, 0.5007, 0.0552], ["Si", 0.0003, 0.8336, 0.0551], ["Si", 0.0008, 0.3341, 0.0555], ["C", 0.1667, 0.5, 0.0692], ["C", 0.3333, 0.8333, 0.0692], ["C", 0.1667, 1.0, 0.0692], ["C", 0.3333, 0.3333, 0.0692], ["C", 0.5, 0.6667, 0.0692], ["C", 0.5, 0.1667, 0.0692], ["C", 0.6667, 0.5, 0.0692], ["C", 0.8333, 0.8333, 0.0692], ["C", 0.6667, 1.0, 0.0692], ["C", 0.8333, 0.3333, 0.0692], ["C", 0.0, 0.6667, 0.0692], ["C", 0.0, 0.1667, 0.0692], ["Si", 0.1667, 0.5, 0.1108], ["Si", 0.3333, 0.8333, 0.1108], ["Si", 0.1667, 1.0, 0.1108], ["Si", 0.3333, 0.3333, 0.1108], ["Si", 0.5, 0.6667, 0.1108], ["Si", 0.5, 0.1667, 0.1108], ["Si", 0.6667, 0.5, 0.1108], ["Si", 0.8333, 0.8333, 0.1108], ["Si", 0.6667, 1.0, 0.1108], ["Si", 0.8333, 0.3333, 0.1108], ["Si", 0.0, 0.6667, 0.1108], ["Si", 0.0, 0.1667, 0.1108], ["C", 0.1667, 0.6667, 0.1247], ["C", 0.3333, 0.0, 0.1247], ["C", 0.1667, 0.1667, 0.1247], ["C", 0.3333, 0.5, 0.1247], ["C", 0.5, 0.8333, 0.1247], ["C", 0.5, 0.3333, 0.1247], ["C", 0.6667, 0.6667, 0.1247], ["C", 0.8333, 0.0, 0.1247], ["C", 0.6667, 0.1667, 0.1247], ["C", 0.8333, 0.5, 0.1247], ["C", 0.0, 0.8333, 0.1247], ["C", 0.0, 0.3333, 0.1247], ["Si", 0.1667, 0.6667, 0.1663], ["Si", 0.3333, 0.0, 0.1663], ["Si", 0.1667, 0.1667, 0.1663], ["Si", 0.3333, 0.5, 0.1663], ["Si", 0.5, 0.8333, 0.1663], ["Si", 0.5, 0.3333, 0.1663], ["Si", 0.6667, 0.6667, 0.1663], ["Si", 0.8333, 0.0, 0.1663], ["Si", 0.6667, 0.1667, 0.1663], ["Si", 0.8333, 0.5, 0.1663], ["Si", 0.0, 0.8333, 0.1663], ["Si", 0.0, 0.3333, 0.1663], ["C", 1.0, 0.5, 0.18], ["C", 0.1667, 0.8333, 0.18], ["C", 0.0, 0.0, 0.18], ["C", 0.1667, 0.3333, 0.18], ["C", 0.3333, 0.6667, 0.18], ["C", 0.3333, 0.1667, 0.18], ["C", 0.5, 0.5, 0.18], ["C", 0.6667, 0.8333, 0.18], ["C", 0.5, 1.0, 0.18], ["C", 0.6667, 0.3333, 0.18], ["C", 0.8333, 0.6667, 0.18], ["C", 0.8333, 0.1667, 0.18], ["Si", 1.0, 0.5, 0.2217], ["Si", 0.1667, 0.8333, 0.2217], ["Si", 0.0, 0.0, 0.2217], ["Si", 0.1667, 0.3333, 0.2217], ["Si", 0.3333, 0.6667, 0.2217], ["Si", 0.3333, 0.1667, 0.2217], ["Si", 0.5, 0.5, 0.2217], ["Si", 0.6667, 0.8333, 0.2217], ["Si", 0.5, 1.0, 0.2217], ["Si", 0.6667, 0.3333, 0.2217], ["Si", 0.8333, 0.6667, 0.2217], ["Si", 0.8333, 0.1667, 0.2217], ["C", 0.1667, 0.6667, 0.2356], ["C", 0.3333, 0.0, 0.2356], ["C", 0.1667, 0.1667, 0.2356], ["C", 0.3333, 0.5, 0.2356], ["C", 0.5, 0.8333, 0.2356], ["C", 0.5, 0.3333, 0.2356], ["C", 0.6667, 0.6667, 0.2356], ["C", 0.8333, 0.0, 0.2356], ["C", 0.6667, 0.1667, 0.2356], ["C", 0.8333, 0.5, 0.2356], ["C", 0.0, 0.8333, 0.2356], ["C", 0.0, 0.3333, 0.2356], ["H", 0.1667, 0.6667, 0.2591], ["H", 0.3333, 0.0, 0.2591], ["H", 0.1667, 0.1667, 0.2591], ["H", 0.3333, 0.5, 0.2591], ["H", 0.5, 0.8333, 0.2591], ["H", 0.5, 0.3333, 0.2591], ["H", 0.6667, 0.6667, 0.2591], ["H", 0.8333, 0.0, 0.2591], ["H", 0.6667, 0.1667, 0.2591], ["H", 0.8333, 0.5, 0.2591], ["H", 0.0, 0.8333, 0.2591], ["H", 0.0, 0.3333, 0.2591], ["Al", 0.6636, 0.524, 0.6585], ["O", 0.4596, 0.6465, 0.6895], ["O", 0.1527, 0.4703, 0.7573], ["O", 0.0687, 0.7438, 0.8171], ["Al", 0.342, 0.5318, 0.9466], ["O", 0.1988, 0.0244, 0.6878], ["Nb", 0.3739, 0.0749, 0.833], ["Al", 0.2628, 0.5835, 0.8776], ["Al", 0.5409, 0.7882, 0.8343], ["O", 0.3731, 0.7329, 0.8525], ["O", 0.9851, 0.9959, 0.9649], ["O", 0.2877, 0.9455, 0.7424], ["O", 0.1896, 0.3537, 0.6385], ["O", 0.9264, 0.7885, 0.76], ["O", 0.4628, 0.1322, 0.6991], ["O", 0.6143, 0.1607, 0.9123], ["Nb", 0.1427, 0.6672, 0.6644], ["O", 0.2508, 0.8998, 0.8509], ["O", 0.7186, 0.0022, 0.9161], ["O", 0.6577, 0.344, 0.9633], ["O", 0.9738, 0.9128, 0.855], ["O", 0.6633, 0.8488, 0.6406], ["O", 0.3446, 0.1786, 0.6375], ["O", 0.172, 0.8212, 0.6374], ["O", 0.949, 0.3188, 0.911], ["O", 0.5639, 0.1413, 0.8397], ["Al", 0.912, 0.4929, 0.8747], ["O", 0.356, 0.0332, 0.7921], ["Nb", 0.505, 0.236, 0.9338], ["O", 0.5856, 0.0218, 0.7598], ["O", 0.8134, 0.3107, 0.8623], ["O", 0.6256, 0.9697, 0.6977], ["O", 0.1729, 0.3695, 0.9625], ["Nb", 0.9266, 0.8215, 0.6729], ["Al", 0.4601, 0.792, 0.7062], ["O", 0.3427, 0.6753, 0.9651], ["Al", 0.0445, 0.7907, 0.8569], ["O", 0.1056, 0.601, 0.8667], ["Nb", 0.3689, 0.4127, 0.8299], ["O", 0.4685, 0.6291, 0.8119], ["O", 0.3088, 0.651, 0.639], ["Al", 0.7401, 0.1535, 0.8363], ["O", 0.843, 0.2085, 0.8007], ["Al", 0.6992, 0.0984, 0.7277], ["O", 0.5515, 0.4058, 0.9145], ["O", 0.9211, 0.5161, 0.7767], ["O", 0.8517, 0.1018, 0.7469], ["Al", 0.214, 0.705, 0.8292], ["O", 0.1197, 0.5129, 0.8141], ["O", 0.5154, 0.6055, 0.7568], ["Al", 0.9353, 0.6794, 0.79], ["Al", 0.2958, 0.0964, 0.7615], ["Al", 0.7004, 0.6746, 0.7676], ["O", 0.5532, 0.4686, 0.8441], ["Al", 0.0002, 0.3473, 0.9469], ["O", 0.9954, 0.4894, 0.9645], ["Nb", 0.3563, 0.592, 0.7745], ["O", 0.3794, 0.859, 0.9137], ["O", 0.0095, 0.5252, 0.6383], ["O", 0.3273, 0.7598, 0.7946], ["O", 0.7616, 0.6452, 0.8025], ["O", 0.5637, 0.3992, 0.6893], ["Al", 0.8461, 0.0014, 0.9446], ["O", 0.2899, 0.3288, 0.6908], ["Al", 0.553, 0.9765, 0.9291], ["Al", 0.3936, 0.8956, 0.7663], ["O", 0.2934, 0.3939, 0.7911], ["Nb", 0.8451, 0.927, 0.8798], ["O", 0.8682, 0.1742, 0.9641], ["O", 0.6387, 0.9619, 0.817], ["O", 0.8663, 0.6201, 0.8567], ["O", 0.3095, 0.2062, 0.8354], ["O", 0.4998, 0.508, 0.6402], ["Nb", 0.0035, 0.4065, 0.7849], ["O", 0.8483, 0.5206, 0.9099], ["O", 0.1265, 0.086, 0.7602], ["O", 0.1649, 0.5208, 0.6858], ["O", 0.7505, 0.8683, 0.7712], ["O", 0.7595, 0.7364, 0.9059], ["O", 0.9293, 0.9414, 0.7069], ["O", 0.4415, 0.2593, 0.75], ["O", 0.8122, 0.1481, 0.6417], ["Nb", 0.9384, 0.9681, 0.7468], ["O", 0.5093, 0.0002, 0.6402], ["Nb", 0.61, 0.3566, 0.7275], ["O", 0.258, 0.4396, 0.8559], ["Al", 0.7891, 0.1885, 0.8952], ["O", 0.3619, 0.1922, 0.9643], ["O", 0.8014, 0.0745, 0.8643], ["Nb", 0.229, 0.8929, 0.9227], ["O", 0.7473, 0.6825, 0.6841], ["O", 0.6855, 0.8677, 0.964], ["O", 0.9839, 0.9614, 0.6407], ["O", 0.3103, 0.5495, 0.9109], ["O", 0.7319, 0.2761, 0.7261], ["Al", 0.7176, 0.6284, 0.8407], ["Al", 0.3048, 0.9581, 0.7041], ["O", 0.8239, 0.6614, 0.9638], ["Nb", 0.3094, 0.493, 0.6691], ["O", 0.3987, 0.7578, 0.7429], ["Al", 0.657, 0.997, 0.6569], ["O", 0.1715, 0.8468, 0.9628], ["O", 0.3205, 0.8162, 0.6896], ["O", 0.6764, 0.7666, 0.8526], ["O", 0.4903, 0.5175, 0.9626], ["O", 0.6667, 0.3768, 0.6392], ["O", 0.3305, 0.0891, 0.9127], ["O", 0.9561, 0.0244, 0.9109], ["O", 0.5056, 0.0222, 0.9629], ["Al", 0.7263, 0.0214, 0.7821], ["O", 0.0799, 0.8086, 0.897], ["Nb", 0.3593, 0.2081, 0.6773], ["Nb", 0.7355, 0.5807, 0.9273], ["O", 0.0256, 0.7236, 0.6867], ["O", 0.7048, 0.5321, 0.7455], ["O", 0.8314, 0.6656, 0.6378]]}, "structure_after_r2scan": {"lattice_angstrom": [[9.228, 5.328, 0.0], [-9.228, 5.328, 0.0], [0.0, 0.0, 45.429]], "sites_fractional": [["Si", 0.9978, 0.4985, 0.602], ["Si", 0.1676, 0.8294, 0.6018], ["Si", 0.9939, 0.9895, 0.6049], ["Si", 0.1657, 0.3311, 0.6027], ["Si", 0.3297, 0.6624, 0.6025], ["Si", 0.3326, 0.1648, 0.6013], ["Si", 0.4967, 0.4971, 0.6032], ["Si", 0.664, 0.8314, 0.6047], ["Si", 0.4997, 0.9984, 0.6047], ["Si", 0.6651, 0.336, 0.6043], ["Si", 0.8328, 0.6634, 0.6014], ["Si", 0.8283, 0.1614, 0.606], ["C", 0.1655, 0.6633, 0.5881], ["C", 0.3335, 0.9981, 0.5896], ["C", 0.1616, 0.1605, 0.5905], ["C", 0.3324, 0.4979, 0.589], ["C", 0.4973, 0.8304, 0.59], ["C", 0.4979, 0.3324, 0.589], ["C", 0.6646, 0.6648, 0.59], ["C", 0.8322, 0.9972, 0.5905], ["C", 0.6654, 0.1674, 0.5908], ["C", 0.8321, 0.4976, 0.5886], ["C", 0.0001, 0.8301, 0.5892], ["C", 0.9964, 0.329, 0.5909], ["Si", 0.1666, 0.666, 0.5472], ["Si", 0.334, 0.9996, 0.5478], ["Si", 0.1648, 0.165, 0.5482], ["Si", 0.3337, 0.5, 0.5476], ["Si", 0.4997, 0.8329, 0.5483], ["Si", 0.4999, 0.3333, 0.5477], ["Si", 0.6659, 0.6666, 0.5481], ["Si", 0.8332, 0.9997, 0.5486], ["Si", 0.6666, 0.167, 0.5488], ["Si", 0.833, 0.4991, 0.5475], ["Si", 1.0, 0.833, 0.5477], ["Si", 0.9985, 0.3319, 0.5484], ["C", 0.1667, 0.5, 0.5341], ["C", 0.3333, 0.8333, 0.5341], ["C", 0.1667, 1.0, 0.5341], ["C", 0.3333, 0.3333, 0.5341], ["C", 0.5, 0.6667, 0.5341], ["C", 0.5, 0.1667, 0.5341], ["C", 0.6667, 0.5, 0.5341], ["C", 0.8333, 0.8333, 0.5341], ["C", 0.6667, 1.0, 0.5341], ["C", 0.8333, 0.3333, 0.5341], ["C", 0.0, 0.6667, 0.5341], ["C", 0.0, 0.1667, 0.5341], ["Si", 0.1667, 0.5, 0.4924], ["Si", 0.3333, 0.8333, 0.4924], ["Si", 0.1667, 1.0, 0.4924], ["Si", 0.3333, 0.3333, 0.4924], ["Si", 0.5, 0.6667, 0.4924], ["Si", 0.5, 0.1667, 0.4924], ["Si", 0.6667, 0.5, 0.4924], ["Si", 0.8333, 0.8333, 0.4924], ["Si", 0.6667, 1.0, 0.4924], ["Si", 0.8333, 0.3333, 0.4924], ["Si", 0.0, 0.6667, 0.4924], ["Si", 0.0, 0.1667, 0.4924], ["C", 0.1667, 0.6667, 0.4785], ["C", 0.3333, 0.0, 0.4785], ["C", 0.1667, 0.1667, 0.4785], ["C", 0.3333, 0.5, 0.4785], ["C", 0.5, 0.8333, 0.4785], ["C", 0.5, 0.3333, 0.4785], ["C", 0.6667, 0.6667, 0.4785], ["C", 0.8333, 0.0, 0.4785], ["C", 0.6667, 0.1667, 0.4785], ["C", 0.8333, 0.5, 0.4785], ["C", 0.0, 0.8333, 0.4785], ["C", 0.0, 0.3333, 0.4785], ["Si", 0.1667, 0.6667, 0.4369], ["Si", 0.3333, 0.0, 0.4369], ["Si", 0.1667, 0.1667, 0.4369], ["Si", 0.3333, 0.5, 0.4369], ["Si", 0.5, 0.8333, 0.4369], ["Si", 0.5, 0.3333, 0.4369], ["Si", 0.6667, 0.6667, 0.4369], ["Si", 0.8333, 0.0, 0.4369], ["Si", 0.6667, 0.1667, 0.4369], ["Si", 0.8333, 0.5, 0.4369], ["Si", 0.0, 0.8333, 0.4369], ["Si", 0.0, 0.3333, 0.4369], ["C", 1.0, 0.5, 0.4232], ["C", 0.1667, 0.8333, 0.4232], ["C", 0.0, 0.0, 0.4232], ["C", 0.1667, 0.3333, 0.4232], ["C", 0.3333, 0.6667, 0.4232], ["C", 0.3333, 0.1667, 0.4232], ["C", 0.5, 0.5, 0.4232], ["C", 0.6667, 0.8333, 0.4232], ["C", 0.5, 1.0, 0.4232], ["C", 0.6667, 0.3333, 0.4232], ["C", 0.8333, 0.6667, 0.4232], ["C", 0.8333, 0.1667, 0.4232], ["Si", 1.0, 0.5, 0.3815], ["Si", 0.1667, 0.8333, 0.3815], ["Si", 0.0, 0.0, 0.3815], ["Si", 0.1667, 0.3333, 0.3815], ["Si", 0.3333, 0.6667, 0.3815], ["Si", 0.3333, 0.1667, 0.3815], ["Si", 0.5, 0.5, 0.3815], ["Si", 0.6667, 0.8333, 0.3815], ["Si", 0.5, 1.0, 0.3815], ["Si", 0.6667, 0.3333, 0.3815], ["Si", 0.8333, 0.6667, 0.3815], ["Si", 0.8333, 0.1667, 0.3815], ["C", 0.1667, 0.6667, 0.3677], ["C", 0.3333, 0.0, 0.3677], ["C", 0.1667, 0.1667, 0.3677], ["C", 0.3333, 0.5, 0.3677], ["C", 0.5, 0.8333, 0.3677], ["C", 0.5, 0.3333, 0.3677], ["C", 0.6667, 0.6667, 0.3677], ["C", 0.8333, 0.0, 0.3677], ["C", 0.6667, 0.1667, 0.3677], ["C", 0.8333, 0.5, 0.3677], ["C", 0.0, 0.8333, 0.3677], ["C", 0.0, 0.3333, 0.3677], ["H", 0.1667, 0.6667, 0.3441], ["H", 0.3333, 0.0, 0.3441], ["H", 0.1667, 0.1667, 0.3441], ["H", 0.3333, 0.5, 0.3441], ["H", 0.5, 0.8333, 0.3441], ["H", 0.5, 0.3333, 0.3441], ["H", 0.6667, 0.6667, 0.3441], ["H", 0.8333, 0.0, 0.3441], ["H", 0.6667, 0.1667, 0.3441], ["H", 0.8333, 0.5, 0.3441], ["H", 0.0, 0.8333, 0.3441], ["H", 0.0, 0.3333, 0.3441], ["Si", 0.0006, 0.5006, 0.9994], ["Si", 0.1684, 0.8353, 0.9995], ["Si", 0.9977, 0.9983, 1.0], ["Si", 0.1675, 0.3374, 0.0002], ["Si", 0.34, 0.6733, 0.0004], ["Si", 0.3371, 0.1696, 0.9995], ["Si", 0.5002, 0.5027, 0.9994], ["Si", 0.6677, 0.8374, 0.0014], ["Si", 0.5009, 0.0042, 0.0], ["Si", 0.6673, 0.3376, 0.9991], ["Si", 0.8334, 0.667, 0.0], ["Si", 0.839, 0.1679, 0.0007], ["C", 0.169, 0.6684, 0.0127], ["C", 0.3339, 0.0019, 0.0137], ["C", 0.1678, 0.1688, 0.0122], ["C", 0.3344, 0.5027, 0.0138], ["C", 0.502, 0.8386, 0.0145], ["C", 0.5019, 0.3373, 0.0137], ["C", 0.6671, 0.669, 0.0134], ["C", 0.8339, 0.0014, 0.015], ["C", 0.6701, 0.1706, 0.0124], ["C", 0.8345, 0.5012, 0.0134], ["C", 0.0013, 0.8333, 0.0134], ["C", 0.0016, 0.3352, 0.0144], ["Si", 0.1669, 0.6668, 0.0549], ["Si", 0.3332, 0.0, 0.0552], ["Si", 0.167, 0.1672, 0.0548], ["Si", 0.3333, 0.5, 0.0554], ["Si", 0.5002, 0.8345, 0.0557], ["Si", 0.5004, 0.3343, 0.0552], ["Si", 0.6666, 0.6667, 0.0552], ["Si", 0.8333, 0.0003, 0.0559], ["Si", 0.6674, 0.1675, 0.0549], ["Si", 0.8334, 0.4999, 0.0551], ["Si", 0.0002, 0.833, 0.0551], ["Si", 0.0003, 0.3335, 0.0556], ["C", 0.1667, 0.5, 0.0692], ["C", 0.3333, 0.8333, 0.0692], ["C", 0.1667, 1.0, 0.0692], ["C", 0.3333, 0.3333, 0.0692], ["C", 0.5, 0.6667, 0.0692], ["C", 0.5, 0.1667, 0.0692], ["C", 0.6667, 0.5, 0.0692], ["C", 0.8333, 0.8333, 0.0692], ["C", 0.6667, 1.0, 0.0692], ["C", 0.8333, 0.3333, 0.0692], ["C", 0.0, 0.6667, 0.0692], ["C", 0.0, 0.1667, 0.0692], ["Si", 0.1667, 0.5, 0.1108], ["Si", 0.3333, 0.8333, 0.1108], ["Si", 0.1667, 1.0, 0.1108], ["Si", 0.3333, 0.3333, 0.1108], ["Si", 0.5, 0.6667, 0.1108], ["Si", 0.5, 0.1667, 0.1108], ["Si", 0.6667, 0.5, 0.1108], ["Si", 0.8333, 0.8333, 0.1108], ["Si", 0.6667, 1.0, 0.1108], ["Si", 0.8333, 0.3333, 0.1108], ["Si", 0.0, 0.6667, 0.1108], ["Si", 0.0, 0.1667, 0.1108], ["C", 0.1667, 0.6667, 0.1247], ["C", 0.3333, 0.0, 0.1247], ["C", 0.1667, 0.1667, 0.1247], ["C", 0.3333, 0.5, 0.1247], ["C", 0.5, 0.8333, 0.1247], ["C", 0.5, 0.3333, 0.1247], ["C", 0.6667, 0.6667, 0.1247], ["C", 0.8333, 0.0, 0.1247], ["C", 0.6667, 0.1667, 0.1247], ["C", 0.8333, 0.5, 0.1247], ["C", 0.0, 0.8333, 0.1247], ["C", 0.0, 0.3333, 0.1247], ["Si", 0.1667, 0.6667, 0.1663], ["Si", 0.3333, 0.0, 0.1663], ["Si", 0.1667, 0.1667, 0.1663], ["Si", 0.3333, 0.5, 0.1663], ["Si", 0.5, 0.8333, 0.1663], ["Si", 0.5, 0.3333, 0.1663], ["Si", 0.6667, 0.6667, 0.1663], ["Si", 0.8333, 0.0, 0.1663], ["Si", 0.6667, 0.1667, 0.1663], ["Si", 0.8333, 0.5, 0.1663], ["Si", 0.0, 0.8333, 0.1663], ["Si", 0.0, 0.3333, 0.1663], ["C", 1.0, 0.5, 0.18], ["C", 0.1667, 0.8333, 0.18], ["C", 0.0, 0.0, 0.18], ["C", 0.1667, 0.3333, 0.18], ["C", 0.3333, 0.6667, 0.18], ["C", 0.3333, 0.1667, 0.18], ["C", 0.5, 0.5, 0.18], ["C", 0.6667, 0.8333, 0.18], ["C", 0.5, 1.0, 0.18], ["C", 0.6667, 0.3333, 0.18], ["C", 0.8333, 0.6667, 0.18], ["C", 0.8333, 0.1667, 0.18], ["Si", 1.0, 0.5, 0.2217], ["Si", 0.1667, 0.8333, 0.2217], ["Si", 0.0, 0.0, 0.2217], ["Si", 0.1667, 0.3333, 0.2217], ["Si", 0.3333, 0.6667, 0.2217], ["Si", 0.3333, 0.1667, 0.2217], ["Si", 0.5, 0.5, 0.2217], ["Si", 0.6667, 0.8333, 0.2217], ["Si", 0.5, 1.0, 0.2217], ["Si", 0.6667, 0.3333, 0.2217], ["Si", 0.8333, 0.6667, 0.2217], ["Si", 0.8333, 0.1667, 0.2217], ["C", 0.1667, 0.6667, 0.2356], ["C", 0.3333, 0.0, 0.2356], ["C", 0.1667, 0.1667, 0.2356], ["C", 0.3333, 0.5, 0.2356], ["C", 0.5, 0.8333, 0.2356], ["C", 0.5, 0.3333, 0.2356], ["C", 0.6667, 0.6667, 0.2356], ["C", 0.8333, 0.0, 0.2356], ["C", 0.6667, 0.1667, 0.2356], ["C", 0.8333, 0.5, 0.2356], ["C", 0.0, 0.8333, 0.2356], ["C", 0.0, 0.3333, 0.2356], ["H", 0.1667, 0.6667, 0.2591], ["H", 0.3333, 0.0, 0.2591], ["H", 0.1667, 0.1667, 0.2591], ["H", 0.3333, 0.5, 0.2591], ["H", 0.5, 0.8333, 0.2591], ["H", 0.5, 0.3333, 0.2591], ["H", 0.6667, 0.6667, 0.2591], ["H", 0.8333, 0.0, 0.2591], ["H", 0.6667, 0.1667, 0.2591], ["H", 0.8333, 0.5, 0.2591], ["H", 0.0, 0.8333, 0.2591], ["H", 0.0, 0.3333, 0.2591], ["Al", 0.6571, 0.5096, 0.6589], ["O", 0.4599, 0.6284, 0.6887], ["O", 0.143, 0.4262, 0.7577], ["O", 0.0553, 0.693, 0.8181], ["Al", 0.3389, 0.5158, 0.9474], ["O", 0.2072, 0.0144, 0.6889], ["Nb", 0.362, 0.0274, 0.8342], ["Al", 0.2494, 0.5415, 0.8776], ["Al", 0.5306, 0.7402, 0.8349], ["O", 0.361, 0.6869, 0.8524], ["O", 0.9728, 0.9845, 0.9652], ["O", 0.291, 0.918, 0.7424], ["O", 0.184, 0.3443, 0.6383], ["O", 0.9268, 0.7507, 0.7613], ["O", 0.467, 0.1195, 0.7001], ["O", 0.6228, 0.1744, 0.9099], ["Nb", 0.1434, 0.6576, 0.664], ["O", 0.2396, 0.85, 0.851], ["O", 0.6944, 0.9838, 0.9206], ["O", 0.6576, 0.3416, 0.9626], ["O", 0.9633, 0.8594, 0.8578], ["O", 0.6615, 0.8412, 0.6405], ["O", 0.3408, 0.17, 0.6376], ["O", 0.1722, 0.8142, 0.6378], ["O", 0.9332, 0.3019, 0.9097], ["O", 0.5504, 0.0893, 0.8409], ["Al", 0.9013, 0.4363, 0.8786], ["O", 0.349, 0.9891, 0.7932], ["Nb", 0.5001, 0.2069, 0.9327], ["O", 0.5811, 0.9819, 0.7607], ["O", 0.8045, 0.2625, 0.8615], ["O", 0.623, 0.949, 0.698], ["O", 0.1695, 0.3641, 0.963], ["Nb", 0.9206, 0.8031, 0.672], ["Al", 0.457, 0.7695, 0.7061], ["O", 0.3699, 0.6831, 0.9643], ["Al", 0.0324, 0.7321, 0.8591], ["O", 0.0919, 0.5564, 0.867], ["Nb", 0.355, 0.3637, 0.8301], ["O", 0.4547, 0.583, 0.812], ["O", 0.3075, 0.6428, 0.6391], ["Al", 0.7281, 0.1029, 0.8374], ["O", 0.8346, 0.1601, 0.8023], ["Al", 0.6994, 0.066, 0.7295], ["O", 0.5364, 0.381, 0.9157], ["O", 0.91, 0.4668, 0.7785], ["O", 0.8475, 0.0622, 0.7488], ["Al", 0.2038, 0.6608, 0.8288], ["O", 0.1136, 0.4669, 0.8145], ["O", 0.5044, 0.5629, 0.7573], ["Al", 0.9254, 0.6333, 0.7905], ["Al", 0.2952, 0.0623, 0.7633], ["Al", 0.689, 0.6313, 0.7685], ["O", 0.5408, 0.4174, 0.8423], ["Al", 0.9959, 0.3397, 0.9458], ["O", 0.9968, 0.4833, 0.9639], ["Nb", 0.3445, 0.5495, 0.7747], ["O", 0.3834, 0.8273, 0.9166], ["O", 0.007, 0.5177, 0.6383], ["O", 0.3159, 0.7158, 0.7941], ["O", 0.7528, 0.6007, 0.803], ["O", 0.5634, 0.3794, 0.6902], ["Al", 0.8376, 0.9933, 0.9449], ["O", 0.289, 0.3149, 0.6902], ["Al", 0.5317, 0.8817, 0.9422], ["Al", 0.3876, 0.8568, 0.7665], ["O", 0.2815, 0.3485, 0.7915], ["Nb", 0.8305, 0.8736, 0.881], ["O", 0.8681, 0.1689, 0.964], ["O", 0.6276, 0.9123, 0.8173], ["O", 0.8525, 0.5659, 0.8584], ["O", 0.2935, 0.1569, 0.8354], ["O", 0.4958, 0.4974, 0.6404], ["Nb", 0.9938, 0.3582, 0.7858], ["O", 0.8374, 0.4916, 0.9116], ["O", 0.1237, 0.0474, 0.7624], ["O", 0.1634, 0.5096, 0.6857], ["O", 0.7446, 0.8246, 0.7716], ["O", 0.7413, 0.699, 0.9074], ["O", 0.9304, 0.9128, 0.7084], ["O", 0.4447, 0.2256, 0.7526], ["O", 0.8095, 0.141, 0.6417], ["Nb", 0.9369, 0.9286, 0.7485], ["O", 0.5084, 0.9945, 0.6404], ["Nb", 0.6054, 0.32, 0.7278], ["O", 0.2535, 0.3979, 0.8576], ["Al", 0.7669, 0.1453, 0.8963], ["O", 0.3572, 0.1737, 0.9642], ["O", 0.7743, 0.0173, 0.8669], ["Nb", 0.2333, 0.8633, 0.9233], ["O", 0.7431, 0.6631, 0.6848], ["O", 0.6678, 0.8571, 0.965], ["O", 0.9816, 0.9513, 0.6412], ["O", 0.2894, 0.5201, 0.9125], ["O", 0.7301, 0.2432, 0.7283], ["Al", 0.7079, 0.5765, 0.8414], ["Al", 0.3112, 0.9452, 0.7045], ["O", 0.8206, 0.6515, 0.9641], ["Nb", 0.3048, 0.4789, 0.6685], ["O", 0.3919, 0.721, 0.7427], ["Al", 0.6552, 0.9886, 0.6569], ["O", 0.1716, 0.8345, 0.9631], ["O", 0.3226, 0.8018, 0.6897], ["O", 0.6651, 0.7151, 0.8527], ["O", 0.4887, 0.5074, 0.9631], ["O", 0.664, 0.3671, 0.6392], ["O", 0.3253, 0.0569, 0.912], ["O", 0.9315, 0.9933, 0.9111], ["O", 0.5014, 0.0059, 0.9635], ["Al", 0.7196, 0.9773, 0.783], ["O", 0.0812, 0.7664, 0.8985], ["Nb", 0.3621, 0.1972, 0.6773], ["Nb", 0.7213, 0.542, 0.9301], ["O", 0.0243, 0.7108, 0.6864], ["O", 0.7004, 0.4961, 0.7459], ["O", 0.8262, 0.6562, 0.6378]]}, "definitions": "The barrier for holes is the channel's valence edge less the insulator's, and that for electrons is the insulator's conduction edge less the channel's. By our own rule, the glass's valence edge passes over one filled level for every 20 anions, which in oxides usually puts it 0.2 to 0.7 eV under the highest, and with nitrogen can put it further. Its conduction edge passes over up to as many empty levels that are spread over fewer than ten atoms.", "run_times": ["r²SCAN and HSE06 on the channel's crystal (8 atoms): 8 s on 16 vCPUs (Intel Xeon).", "melt, quench and vibrations of the glass with PET-MAD, 6 runs (110 atoms): 2,192 to 2,591 s each on 4 vCPUs (AMD EPYC).", "r²SCAN relaxation of the glass in the DFT code, 6 runs (110 atoms): 240 to 604 s each on 16 vCPUs (AMD EPYC, Intel Xeon).", "levels of the glass in the DFT code, once with HSE06 and twice with dielectric-dependent PBE0, 6 runs (110 atoms): 267 to 481 s each on 16 vCPUs (AMD EPYC, Intel Xeon).", "melt and quench of the insulator on the channel with PET-MAD, 10 runs (284 atoms): 1,084 to 2,249 s each on 16 vCPUs (AMD EPYC).", "r²SCAN relaxation of the stack in the DFT code, 10 runs (380 atoms): 243 to 581 s each on 16 vCPUs (Intel Xeon)."]}